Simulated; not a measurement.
{"formula": "CsK(OH)I", "space_group": "P2_1/m", "property": "orbital make-up of the electronic states", "method": {"name": "r²SCAN+rVV10, with Löwdin's projections of the states", "program": "our DFT code", "known_error": "In our tests on 61 crystals, our DFT code and VASP agreed within 0.05 eV on a centre and 1 point on a share nine times in ten, but another choice of orbitals often changes a share by 10 to 60% of itself, and typically moves a centre by 0.1 eV, or by 0.3 for an early metal's d and 0.7 for a metal's p."}, "notes": ["Our DFT code projects the states on free atoms' orbitals, made orthogonal by Löwdin's method, and our own script averages over energy, so counts and shares are approximate.", "A shell's centre is the mean energy of the middle 80% of its filled states, over all its element's atoms, and its marks are the means around their 10% and 90% points. Its count includes its share of the bonds, so a formally empty shell has one too.", "What a shell has below the lowest energy that is counted, as in the 2s bands of N, O and F, is left out, so its count can be short.", "Energies are from the valence-band top, and states are counted down to −12 eV, or −17 for Cs 5p and K 3p. A shell may have gaps between its marks, so its centre is a mean and needn't be a level. Weight in a distant band can pull a mark far out, and the centre too.", "The shares of the highest filled and the lowest empty state are means over any states that are degenerate with them. Those within 0.3 eV can differ, since a flatter band nearby can outweigh that state.", "The empty d shell of Cs isn't projected on, so the other atoms' shares take in part of that weight.", "These states are calculated without spin–orbit coupling, which would split Cs 5p and I 5p.", "The remaining notes are on the crystal's structure and ground state.", "The gap in r²SCAN+rVV10 is typically 20 to 30% too narrow, by our tests.", "With spin–orbit coupling a gap in r²SCAN+rVV10 is usually too narrow, so it needn't be nearer the real one than the gap without."], "caution": "Some of these results are doubtful; see the notes after them.", "values": {"filled_shells": {"Cs 5p": {"electrons_per_atom": 6.0, "centre_eV": -7.26, "lower_mark_eV": -7.4, "upper_mark_eV": -7.1}, "K 3p": {"electrons_per_atom": 6.0, "centre_eV": -11.94, "lower_mark_eV": -12.0, "upper_mark_eV": -11.8}, "O 2p": {"electrons_per_atom": 5.2, "centre_eV": -1.19, "lower_mark_eV": -4.1, "upper_mark_eV": -0.2}, "H 1s": {"electrons_per_atom": 0.3, "centre_eV": -4.05, "lower_mark_eV": -4.1, "upper_mark_eV": -4.0}, "I 5p": {"electrons_per_atom": 5.7, "centre_eV": -0.95, "lower_mark_eV": -1.3, "upper_mark_eV": -0.4}}, "shares_within_0.3_eV_of_the_valence_band_top_percent": {"O 2p": 74, "I 5p": 22, "the rest": 4}, "shares_within_0.3_eV_of_the_conduction_band_bottom_percent": {"I 5p": 2, "H 1s": 1, "O 2p": 1, "the rest": 96}, "shares_of_the_highest_filled_state_percent": {"I 5p": 68, "O 2p": 31, "the rest": 1}, "shares_of_the_lowest_empty_state_percent": {"H 1s": 1, "the rest": 98}}, "structure": {"cell": {"a": 7.391, "b": 4.462, "c": 9.351, "beta": 108.88}, "sites": [["Cs", "2e", 0.2006, 0.25, 0.3758], ["K", "2e", 0.1911, 0.25, 0.9739], ["O", "2e", 0.8277, 0.25, 0.8496], ["H", "2e", 0.6899, 0.25, 0.821], ["I", "2e", 0.6578, 0.25, 0.2652]], "relaxed_in": "r²SCAN+rVV10", "starting_structure": "a calculated one from the Open Quantum Materials Database"}, "ground_state": {"method": "r²SCAN+rVV10", "program": "our DFT code", "energy_above_hull_meV_per_atom": 40, "magnetic_order": "none"}, "notes_on_the_results": {"notes": ["The highest energy at which Cs 5p holds most of the states is −6.99 eV, and the next band begins 2.90 eV above that. The highest energy at which K 3p holds most of the states is −11.79 eV, and the next band begins 0.65 eV above that.", "The rest of the states lies in shells that aren't named, such as most elements' outer s, or in no orbital, as between the atoms. At the conduction-band bottom it is so large that the named shells are a poor description. Most metals' empty p shells aren't projected on, so their neighbours' counts and shares take in part of that weight."]}, "run_times": {"this_property": ["Our DFT code, r²SCAN+rVV10 single point with density of states (10 atoms, 72 k-points, 728-point k-mesh for the density of states): 34 s on 16 vCPUs (Intel Xeon)."]}}